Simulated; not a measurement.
{"formula": "Mg3Cd", "space_group": "P6_3/mmc", "property": "relaxed structure and ground state", "method": {"name": "revPBE+D3", "program": "dft", "in_general": "The crystal is relaxed with density functional theory in a plane-wave PAW code, using revPBE+D3, with spin. That is revPBE, a GGA functional, with the D3(BJ) correction for dispersion forces. DFT starts from a learned potential's guess (PET-MAD or PET-OMat) where that lies near the starting structure, and from the starting structure too where the guess goes far. A few collinear magnetic orders are tried wherever a moment survives, and the relaxation keeps the starting symmetry unless such an order lowers it. All this is at 0 K, for perfectly ordered crystals, without zero-point energy, spin–orbit coupling or a Hubbard U."}, "values": {"volume_Å3_per_atom": 20.17, "density_g_per_cm3": 3.82, "formation_energy_eV_per_atom": -0.085, "band_gap_eV": 0.0, "magnetic_order": "none"}, "structure": {"cell": {"a": 6.164, "c": 4.904}, "sites": [["Mg", "6h", 0.8323, 0.6646, 0.25], ["Cd", "2c", "1/3", "2/3", 0.25]], "relaxed_in": "revPBE+D3", "starting_structure": "a calculated one from the Materials Project", "before_relaxation": {"space_group": "P6_3/mmc", "cell": {"a": 6.3, "c": 4.947}, "sites": [["Mg", "6h", 0.8325, 0.665, 0.25], ["Cd", "2c", "1/3", "2/3", 0.25]]}}, "notes_on_the_results": {"notes": ["Relaxed Mg₃Cd: space group P6_3/mmc, 8 atoms in the primitive cell, 20.17 Å³ per atom, 3.82 g/cm³", "Neighbours: Mg has 4 Cd (2 at 3.02 and 2 at 3.08 Å) and 8 Mg (4 at 3.04, 2 at 3.06 and 2 at 3.10 Å) [anticuboctahedron]. Cd has 12 Mg (6 at 3.02 and 6 at 3.08 Å) [anticuboctahedron].", "Formation energy: −0.085 eV per atom, from hcp Mg (space group P6_3/mmc) and hcp Cd (space group P6_3/mmc).", "Magnetism: no moments survive from a start with parallel spins.", "Band gap (revPBE+D3): none, so it is a metal. Its electrons could fill whole bands, but these overlap the next by at least 1.91 eV. The density of states at the Fermi level, averaged over about 0.1 eV, is 0.30 per eV per atom."]}, "run_times": {"this_calculation": ["revPBE+D3 single point, 4 runs (8 atoms): from 5 s (252 k-points, light settings) to 8 s (640 k-points) on 4 vCPUs (AMD EPYC), summing to 26 s.", "revPBE+D3 relaxation (8 atoms, 288 k-points, 6 steps): 13 s on 4 vCPUs (AMD EPYC).", "revPBE+D3 single point with band energies (8 atoms, 392 k-points, bands at 148 k-points): 13 s on 4 vCPUs (AMD EPYC).", "s-dftd3, D3 dispersion energies at several volumes (8 atoms): 1 s on 4 vCPUs (AMD EPYC).", "Together these used 3.5 vCPU-minutes."]}}